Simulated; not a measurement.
{"formula": "KV3O8", "space_group": "P2_1/m", "property": "infrared spectrum", "method": {"name": "r²SCAN, from the harmonic vibrations at Γ and the Born charges", "program": "dft", "known_error": "In our tests of r²SCAN on 200 measured infrared and Raman lines of 41 crystals, half of the frequencies were within 1.6% and nine in ten within 7%, soft ones worst, but no intensity was compared with a measurement."}, "notes": ["By symmetry, the optical modes are 20Ag + 16Bg, seen in Raman spectra alone; and 15Au + 18Bu, seen in infrared spectra alone.", "Only a few kinds of bond are examined in naming a mode's motion, so it may also stretch others.", "The lines are at their harmonic, transverse frequencies. Stability away from Γ wasn't calculated. Intensities are areas, averaged over directions and for a mole of the formula as it's written. A relative one has the largest as 100, and is null where symmetry forbids the line. Brackets give the direction of the field that is absorbed. Only the main shares of the kinetic energy are given.", "The remaining notes are on the crystal's structure and ground state.", "In our tests on thirteen oxides of pentavalent V, the gap in r²SCAN was from 13% narrower than the measured one to 30% wider, and more often wider."], "structure": {"cell": {"a": 5.001, "b": 8.396, "c": 7.702, "beta": 98.37}, "sites": [["K", "2e", 0.0387, 0.25, 0.4395], ["V", "2e", 0.0735, 0.25, 0.9268], ["V", "4f", 0.4463, 0.5543, 0.1879], ["O", "2e", 0.4068, 0.25, 0.739], ["O", "2e", 0.8901, 0.25, 0.0789], ["O", "4f", 0.1226, 0.6003, 0.2319], ["O", "4f", 0.3179, 0.0877, 0.9942], ["O", "4f", 0.4205, 0.5652, 0.6638]], "relaxed_in": "r²SCAN", "starting_structure": "a calculated one from the Materials Project"}, "values": {"infrared_active_lines": 33, "strongest_line_cm-1": 497, "its_intensity_km_per_mol": 2361, "total_intensity_km_per_mol": 12574, "highest_polar_longitudinal_frequency_cm-1": 1074, "lines": [{"frequency_cm-1": 44, "symmetry": "Au (∥ b)", "relative_intensity": 2, "raman_active": false, "kinetic_energy": "K 84%"}, {"frequency_cm-1": 69, "symmetry": "Ag", "relative_intensity": null, "raman_active": true, "kinetic_energy": "K 92%"}, {"frequency_cm-1": 78, "symmetry": "Au (∥ b)", "relative_intensity": 0, "raman_active": false, "kinetic_energy": "O 65%, V 33%"}, {"frequency_cm-1": 79, "symmetry": "Bg", "relative_intensity": null, "raman_active": true, "kinetic_energy": "K 98%"}, {"frequency_cm-1": 80, "symmetry": "Bu (⊥ b)", "relative_intensity": 2, "raman_active": false, "kinetic_energy": "K 86%"}, {"frequency_cm-1": 107, "symmetry": "Bg", "relative_intensity": null, "raman_active": true, "kinetic_energy": "O 56%, V 44%"}, {"frequency_cm-1": 109, "symmetry": "Ag", "relative_intensity": null, "raman_active": true, "kinetic_energy": "K 49%, O 29%, V 22%"}, {"frequency_cm-1": 128, "symmetry": "Ag", "relative_intensity": null, "raman_active": true, "kinetic_energy": "V 51%, O 41%"}, {"frequency_cm-1": 134, "symmetry": "Bu (⊥ b)", "relative_intensity": 4, "raman_active": false, "kinetic_energy": "K 55%, O 30%, V 15%"}, {"frequency_cm-1": 146, "symmetry": "Ag", "relative_intensity": null, "raman_active": true, "kinetic_energy": "K 46%, O 31%, V 24%"}, {"frequency_cm-1": 149, "symmetry": "Au (∥ b)", "relative_intensity": 0, "raman_active": false, "kinetic_energy": "O 62%, V 37%"}, {"frequency_cm-1": 154, "symmetry": "Bg", "relative_intensity": null, "raman_active": true, "kinetic_energy": "V 61%, O 38%"}, {"frequency_cm-1": 164, "symmetry": "Bu (⊥ b)", "relative_intensity": 2, "raman_active": false, "kinetic_energy": "O 52%, K 31%, V 18%"}, {"frequency_cm-1": 172, "symmetry": "Bg", "relative_intensity": null, "raman_active": true, "kinetic_energy": "O 69%, V 31%"}, {"frequency_cm-1": 182, "symmetry": "Au (∥ b)", "relative_intensity": 0, "raman_active": false, "kinetic_energy": "O 84%"}, {"frequency_cm-1": 185, "symmetry": "Bu (⊥ b)", "relative_intensity": 0, "raman_active": false, "kinetic_energy": "O 58%, V 41%"}, {"frequency_cm-1": 187, "symmetry": "Ag", "relative_intensity": null, "raman_active": true, "kinetic_energy": "O 55%, V 45%"}, {"frequency_cm-1": 189, "symmetry": "Bg", "relative_intensity": null, "raman_active": true, "kinetic_energy": "O 84%, V 16%"}, {"frequency_cm-1": 215, "symmetry": "Ag", "relative_intensity": null, "raman_active": true, "kinetic_energy": "O 88%"}, {"frequency_cm-1": 223, "symmetry": "Ag", "relative_intensity": null, "raman_active": true, "kinetic_energy": "O 65%, V 35%"}, {"frequency_cm-1": 230, "symmetry": "Bu (⊥ b)", "relative_intensity": 12, "raman_active": false, "kinetic_energy": "O 87%"}, {"frequency_cm-1": 233, "symmetry": "Bg", "relative_intensity": null, "raman_active": true, "kinetic_energy": "O 79%, V 21%"}, {"frequency_cm-1": 242, "symmetry": "Bu (⊥ b)", "relative_intensity": 13, "raman_active": false, "kinetic_energy": "O 84%, V 16%"}, {"frequency_cm-1": 245, "symmetry": "Ag", "relative_intensity": null, "raman_active": true, "kinetic_energy": "O 64%, V 36%"}, {"frequency_cm-1": 254, "symmetry": "Au (∥ b)", "relative_intensity": 12, "raman_active": false, "kinetic_energy": "O 65%, V 35%"}, {"frequency_cm-1": 264, "symmetry": "Au (∥ b)", "relative_intensity": 19, "raman_active": false, "kinetic_energy": "O 85%, V 15%"}, {"frequency_cm-1": 268, "symmetry": "Bg", "relative_intensity": null, "raman_active": true, "kinetic_energy": "O 68%, V 32%"}, {"frequency_cm-1": 272, "symmetry": "Ag", "relative_intensity": null, "raman_active": true, "kinetic_energy": "O 69%, V 29%"}, {"frequency_cm-1": 291, "symmetry": "Bu (⊥ b)", "relative_intensity": 0, "raman_active": false, "kinetic_energy": "O 63%, V 37%"}, {"frequency_cm-1": 300, "symmetry": "Bg", "relative_intensity": null, "raman_active": true, "kinetic_energy": "O 76%, V 24%"}, {"frequency_cm-1": 300, "symmetry": "Au (∥ b)", "relative_intensity": 39, "raman_active": false, "kinetic_energy": "O 68%, V 32%"}, {"frequency_cm-1": 304, "symmetry": "Bu (⊥ b)", "relative_intensity": 72, "raman_active": false, "kinetic_energy": "V 56%, O 44%"}, {"frequency_cm-1": 308, "symmetry": "Ag", "relative_intensity": null, "raman_active": true, "kinetic_energy": "O 55%, V 44%"}, {"frequency_cm-1": 322, "symmetry": "Ag", "relative_intensity": null, "raman_active": true, "kinetic_energy": "O 85%, V 15%"}, {"frequency_cm-1": 322, "symmetry": "Bg", "relative_intensity": null, "raman_active": true, "kinetic_energy": "O 73%, V 27%"}, {"frequency_cm-1": 336, "symmetry": "Au (∥ b)", "relative_intensity": 2, "raman_active": false, "kinetic_energy": "V 50%, O 50%"}, {"frequency_cm-1": 349, "symmetry": "Au (∥ b)", "relative_intensity": 7, "raman_active": false, "kinetic_energy": "O 53%, V 47%"}, {"frequency_cm-1": 366, "symmetry": "Bu (⊥ b)", "relative_intensity": 0, "raman_active": false, "kinetic_energy": "O 78%, V 21%"}, {"frequency_cm-1": 389, "symmetry": "Ag", "relative_intensity": null, "raman_active": true, "kinetic_energy": "O 79%, V 21%"}, {"frequency_cm-1": 392, "symmetry": "Bg", "relative_intensity": null, "raman_active": true, "kinetic_energy": "V 52%, O 48%"}, {"frequency_cm-1": 409, "symmetry": "Bu (⊥ b)", "relative_intensity": 0, "raman_active": false, "kinetic_energy": "O 86%"}, {"frequency_cm-1": 411, "symmetry": "Au (∥ b)", "relative_intensity": 15, "raman_active": false, "kinetic_energy": "O 98%"}, {"frequency_cm-1": 422, "symmetry": "Bu (⊥ b)", "relative_intensity": 27, "raman_active": false, "kinetic_energy": "O 95%"}, {"frequency_cm-1": 447, "symmetry": "Ag", "relative_intensity": null, "raman_active": true, "kinetic_energy": "O 78%, V 22%"}, {"frequency_cm-1": 452, "symmetry": "Bu (⊥ b)", "relative_intensity": 17, "raman_active": false, "kinetic_energy": "O 83%, V 17%"}, {"frequency_cm-1": 459, "symmetry": "Bg", "relative_intensity": null, "raman_active": true, "kinetic_energy": "O 92%"}, {"frequency_cm-1": 473, "symmetry": "Au (∥ b)", "relative_intensity": 10, "raman_active": false, "kinetic_energy": "O 92%"}, {"frequency_cm-1": 497, "symmetry": "Au (∥ b)", "relative_intensity": 100, "raman_active": false, "kinetic_energy": "O 89%", "motion": "stretches V–O"}, {"frequency_cm-1": 505, "symmetry": "Ag", "relative_intensity": null, "raman_active": true, "kinetic_energy": "O 84%, V 16%"}, {"frequency_cm-1": 510, "symmetry": "Bg", "relative_intensity": null, "raman_active": true, "kinetic_energy": "O 89%"}, {"frequency_cm-1": 537, "symmetry": "Ag", "relative_intensity": null, "raman_active": true, "kinetic_energy": "O 65%, V 35%"}, {"frequency_cm-1": 539, "symmetry": "Bu (⊥ b)", "relative_intensity": 9, "raman_active": false, "kinetic_energy": "O 60%, V 40%"}, {"frequency_cm-1": 566, "symmetry": "Ag", "relative_intensity": null, "raman_active": true, "kinetic_energy": "O 91%"}, {"frequency_cm-1": 621, "symmetry": "Bu (⊥ b)", "relative_intensity": 20, "raman_active": false, "kinetic_energy": "O 68%, V 32%"}, {"frequency_cm-1": 645, "symmetry": "Bg", "relative_intensity": null, "raman_active": true, "kinetic_energy": "O 83%, V 17%", "motion": "stretches V–O"}, {"frequency_cm-1": 653, "symmetry": "Bg", "relative_intensity": null, "raman_active": true, "kinetic_energy": "O 84%, V 16%", "motion": "stretches V–O"}, {"frequency_cm-1": 659, "symmetry": "Au (∥ b)", "relative_intensity": 4, "raman_active": false, "kinetic_energy": "O 73%, V 27%", "motion": "stretches V–O"}, {"frequency_cm-1": 672, "symmetry": "Ag", "relative_intensity": null, "raman_active": true, "kinetic_energy": "O 76%, V 24%", "motion": "stretches V–O"}, {"frequency_cm-1": 698, "symmetry": "Bu (⊥ b)", "relative_intensity": 62, "raman_active": false, "kinetic_energy": "O 90%", "motion": "stretches V–O"}, {"frequency_cm-1": 753, "symmetry": "Au (∥ b)", "relative_intensity": 14, "raman_active": false, "kinetic_energy": "O 92%", "motion": "stretches V–O"}, {"frequency_cm-1": 774, "symmetry": "Bu (⊥ b)", "relative_intensity": 10, "raman_active": false, "kinetic_energy": "O 86%", "motion": "stretches V–O"}, {"frequency_cm-1": 809, "symmetry": "Bg", "relative_intensity": null, "raman_active": true, "kinetic_energy": "O 86%", "motion": "stretches V–O"}, {"frequency_cm-1": 823, "symmetry": "Ag", "relative_intensity": null, "raman_active": true, "kinetic_energy": "O 91%", "motion": "stretches V–O"}, {"frequency_cm-1": 1010, "symmetry": "Au (∥ b)", "relative_intensity": 20, "raman_active": false, "kinetic_energy": "O 75%, V 25%", "motion": "stretches V–O"}, {"frequency_cm-1": 1024, "symmetry": "Ag", "relative_intensity": null, "raman_active": true, "kinetic_energy": "O 76%, V 24%", "motion": "stretches V–O"}, {"frequency_cm-1": 1026, "symmetry": "Bu (⊥ b)", "relative_intensity": 15, "raman_active": false, "kinetic_energy": "O 76%, V 24%", "motion": "stretches V–O"}, {"frequency_cm-1": 1026, "symmetry": "Bg", "relative_intensity": null, "raman_active": true, "kinetic_energy": "O 75%, V 25%", "motion": "stretches V–O"}, {"frequency_cm-1": 1047, "symmetry": "Bu (⊥ b)", "relative_intensity": 22, "raman_active": false, "kinetic_energy": "O 73%, V 27%", "motion": "stretches V–O"}, {"frequency_cm-1": 1053, "symmetry": "Ag", "relative_intensity": null, "raman_active": true, "kinetic_energy": "O 74%, V 26%", "motion": "stretches V–O"}]}, "ground_state": {"method": "r²SCAN", "program": "dft", "energy_above_hull_meV_per_atom": 0, "magnetic_order": "none"}, "notes_on_the_results": {"notes": ["The Born charges, as means over directions and each element's atoms, are 1.43 for K, 4.49 for V and −1.86 for O. A line's dipole needn't follow from the mean Born charges, since their principal values run from 1.23 to 1.79 for K, from 1.74 to 7.37 for V and from −5.03 to −0.43 for O."]}, "run_times": {"this_property": ["r²SCAN DFPT Γ-point phonons, permittivity and Born charges with their ground state (24 atoms, 48 k-points, further k-points of its own for the field's response): 63 s on 16 vCPUs (AMD EPYC).", "r²SCAN DFPT Γ-point phonons with their ground state (24 atoms, 200 k-points): 4.6 min on 16 vCPUs (Intel Xeon).", "Together these used 90 vCPU-minutes."]}}